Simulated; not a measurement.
{"material": "amorphous Bi₅₇Ta₂₂Nb₂₁ oxide", "family": "optical oxide films and glasses", "design": {"base": "Bi", "second": "Ta", "second_percent": 22, "third": "Nb", "third_percent": 21, "fourth": null, "fourth_percent": 0}, "nominal_atomic_percent": {"Bi": 19.45, "Nb": 7.17, "O": 65.87, "Ta": 7.51}, "method": "The learned potential PET-MAD-S 1.6 cooled 6 melts of about 100 atoms (starting temperature 3600 to 4500 K) at 79 to 99 K/ps, with its pressure corrected to DFT's, to 45% of their starting temperature, and then to 300 K in a few ps. r²SCAN+rVV10 then relaxed each glass's atoms and volume at 0 K. Springs kept the hot anions from pairing. So fast a quench leaves more disorder than a real glass has, and the composition may really crystallise or unmix. VASP then calculated the cells in r²SCAN+rVV10 at one k-point, without spin. A cell counts as relaxed if no force is over 0.15 eV/Å. A learned potential proposes how the ions follow a strain or a field, and directions in which it slides are pinned. That can leave one cell's modulus a fifth too high. The moduli are Voigt's averages, an upper bound. Neighbours are counted within 1.32 times the cation's usual distance to its three nearest anions, and their means are over the cations. The mean bond length averages each kind of bond's median. The formation energy is from the elements' crystals and molecules, whose runs had their own cutoff and k-meshes, with no correction. The electrons' responses are plain r²SCAN's. ε∞ and the Born charges are from our DFT code, by perturbation theory on a 3×3×3 mesh, and the ions' part of κ from its r²SCAN+rVV10 forces at one k-point. For the charges and the ions' part, our DFT code first relaxed each cell's atoms and volume again, in r²SCAN+rVV10. ε∞, the other values and any relaxed structure shown are of the cells as VASP had relaxed them. The spectrum is VASP's, of independent electrons on a 2×2×2 mesh, with the empty bands raised by HSE06's shift. Tauc's line is fitted where α is 30,000 to 200,000 per cm, and no gap is given where it ends well below the cells' lowest transitions. The index is at 633 nm, from our DFT code's ε∞, with that spectrum's dispersion.", "check_against_measurements": {"summary": "Against measurements on dense films and bulk glasses of oxides and oxynitrides, this method's mean error, and its root-mean-square error in a change, were: density 1% low and 5% (45 cases); Young's modulus 18% low and 21% (29 cases); index 1% high and 3% (34 cases); dielectric constant κ 3% low and 37% (76 cases); Tauc gap 13% low and 23% (31 cases, and 1 with no value). Over amorphous materials of all sorts, they were 1% high and 2% for 50 bond lengths, and 1% high and 13% for 53 coordination numbers. No formation energy or thermal conductivity was compared. Those cases had ε∞, the Born charges and the forces from VASP, so the index and κ with our DFT code's haven't been compared with measurements.", "properties": {"density": {"bar": "met", "least_change_taken_as_resolved": "12%"}, "Young's modulus": {"bar": "missed, with an error in a change of 21% (23% among films), against a bar of 11% and 64% for predicting no change", "least_change_taken_as_resolved": "26%"}, "refractive index": {"bar": "missed, with an error in a change of 4.1% among films, against a bar of 3.5% and 19% for predicting no change", "least_change_taken_as_resolved": "7%"}, "dielectric constant κ": {"bar": "missed, with an error in a change of 37% (45% among films), against a bar of 15% and 90% for predicting no change", "least_change_taken_as_resolved": "57%"}, "Tauc gap": {"bar": "missed, with an error in a change of 23%, against a bar of 9% and 39% for predicting no change", "least_change_taken_as_resolved": "26%"}, "mean bond length": {"bar": "missed, with an error in a change of 2.7% among films, against a bar of 2% and 22% for predicting no change", "least_change_taken_as_resolved": "4%"}, "mean coordination number": {"bar": "missed, with an error in a change of 13% (15% among films), against a bar of 10% and 69% for predicting no change", "least_change_taken_as_resolved": "17%"}}}, "density_g_per_cm3": {"mean": 7.462, "standard_error": 0.085, "cells": 6}, "youngs_modulus_gpa": {"mean": 53.395, "standard_error": 4.167, "cells": 6}, "refractive_index": {"mean": 2.27, "standard_error": 0.02, "cells": 4}, "static_dielectric_constant": {"mean": 29.347, "standard_error": 2.362, "cells": 4}, "tauc_gap_ev": {"mean": 3.785, "standard_error": 0.033, "cells": 4}, "mean_coordination": {"mean": 5.598, "standard_error": 0.089, "cells": 6}, "mean_bond_length_angstrom": {"mean": 2.172, "standard_error": 0.01, "cells": 6}, "formation_energy_ev_per_atom": {"mean": -2.176, "standard_error": 0.01, "cells": 6}, "reuss_lower_bound_on_youngs_modulus_gpa": 43.953, "neighbours": {"Bi": {"O": {"number": 5.655, "median_distance_angstrom": 2.328}}, "Nb": {"O": {"number": 5.372, "median_distance_angstrom": 1.955}}, "O": {"Bi": {"number": 1.665, "median_distance_angstrom": 2.328}, "Nb": {"number": 0.586, "median_distance_angstrom": 1.955}, "Ta": {"number": 0.647, "median_distance_angstrom": 1.97}}, "Ta": {"O": {"number": 5.667, "median_distance_angstrom": 1.97}}}, "spectrum": {"note": "Near and below the gap it includes the defect states that so fast a quench leaves.", "photon_energy_ev": [2.8, 3.3, 3.8, 4.3, 4.8, 5.3, 5.8, 6.3, 6.8], "epsilon_2": [0.0, 0.0, 0.025, 0.705, 2.391, 4.257, 6.029, 6.883, 7.032]}, "notes_on_the_results": {"remarks": ["HSE06's highest filled and lowest empty levels at Γ, which may be a defect's, lie 3.85, 3.97, 4.00, 3.81 eV apart in the cells. It puts the six levels on each side of the gap 0.82 eV further apart, on average, than r²SCAN does.", "Tauc's line is fitted to the cells' mean r²SCAN spectrum of independent electrons, raised by that much, where α is 30,000 to 200,000 cm⁻¹. α first reaches 10,000 cm⁻¹ at 4.00 eV and 100,000 cm⁻¹ at 4.50 eV.", "The cells' own indices are 2.236, 2.304, 2.234, 2.305, and those cells' mean density is 7.496 g/cm³."]}, "run_times": ["r²SCAN response to a field in our DFT code, 8 runs (99 to 100 atoms): 39 to 57 s each on one H100.", "r²SCAN+rVV10 relaxation in our DFT code, 4 runs (99 to 100 atoms): 74 to 101 s each on 8 vCPUs (AMD EPYC).", "r²SCAN+rVV10 force constants in our DFT code, along moves proposed by the learned potential PET-MAD-S 1.6, 4 runs (99 to 100 atoms): 205 to 329 s each on 8 vCPUs (AMD EPYC, Intel Xeon)."]}